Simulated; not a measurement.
{"formula": "CoFeSe2", "space_group": "P-4m2", "property": "refractive index and optical absorption", "method": {"name": "r²SCAN+rVV10 by independent particles, moved to HSE06's gap, without excitons, local fields, phonons or spin–orbit coupling", "program": "dft", "known_error": "We have no test on magnets, and in our tests on 54 other crystals with direct gaps over 1.2 eV, it missed the refractive index measured below the gap by 3% on average."}, "notes": ["HSE06 can open a false gap in a magnetic chalcogenide, pnictide or intermetallic compound of V, Cr, Fe, Co or Ni that is really a metal, or make a real gap far too wide: in one of our tests three times the measured one.", "The onsets share the error of HSE06's gap. In our tests on 44 magnetic insulators of 3d metals, HSE06 missed the measured gap, mostly an edge of absorption, by 0.7 eV on average, and was usually too wide.", "The remaining notes are on the crystal's structure and ground state.", "r²SCAN's large moments can open a gap in a chalcogenide or pnictide of Fe, Co or Ni that is really a metal, as FeSe is, though a real gap may also be over twice as wide.", "r²SCAN+rVV10 can choose the wrong magnetic order, or give one to a crystal that really has none."], "caution": "Some of these results are doubtful; see the notes after them.", "values": {"refractive_index_at_long_wavelengths": 3.18, "electronic_permittivity": 10.1, "refractive_index_at_589_nm": 4.43, "refractive_index_at_589_nm_by_polarisation": {"across c": 4.87, "along c": 3.41}, "birefringence_at_long_wavelengths": 0.953, "birefringence_at_589_nm": 1.905, "abbe_number": null, "onset_of_direct_absorption_at_1_per_μm_eV": 1.89, "onset_above_band_gap_eV": 0.29, "onset_of_direct_absorption_at_10_per_μm_eV": 2.06, "direct_absorption_at_589_nm_per_μm": 13, "efficiency_of_an_ideal_solar_cell_0.5_μm_thick_by_direct_absorption_percent": 20.3}, "structure": {"cell": {"a": 3.819, "c": 5.555}, "sites": [["Co", "1a", 0, 0, 0], ["Fe", "1b", 0.5, 0.5, 0], ["Se", "2g", 0, 0.5, 0.2643]], "relaxed_in": "r²SCAN+rVV10", "starting_structure": "a calculated one from the Alexandria database"}, "ground_state": {"method": "r²SCAN+rVV10", "program": "dft", "energy_above_hull_meV_per_atom": 36, "magnetic_order": "antiferromagnetic"}, "notes_on_the_results": {"notes": ["Every transition is moved up by 1.19 eV, which makes the least direct gap 1.89 eV, as in HSE06. The band gap in HSE06 is 1.60 eV, and without phonons nothing is absorbed between the two.", "The transition across r²SCAN+rVV10's least direct gap is weak: its Kane energy 2|p|²/m is 0.13 eV, as a mean over polarisations (0.20 across c and 0.00 along c). No transition at that point up to 3.0 eV higher has a mean Kane energy of 1 eV.", "The polarisations' onsets lie close together: their spread, from where one reaches 1 per μm to where all do, is 0.07 eV.", "Up to 9 eV, the mean ε₂, smoothed by 0.1 eV, has a peak of 16 at 2.5 eV.", "Light of 589 nm lies above the direct gap, so the index there is the real part of a complex one, which we haven't tested and which can change fast with the wavelength. The mean index doesn't rise from 656 nm to 486, where it is 4.15 and 3.46, so it has no Abbe number.", "Sunlight (AM1.5G) offers 25.5 mA/cm² above the band gap of 1.60 eV, of which a film 500 nm thick on a mirror, with no reflection at its front, absorbs 17.1 by direct transitions. With only the radiative loss of a perfect absorber with that gap, a film's efficiency would be 20.3%. That is as uncertain as the absorption near the edge.", "The shift exceeds the gap that it corrects, so the strength of the absorption near the edge is uncertain. Where that absorption is strong, the index is uncertain too, even at long wavelengths. In a magnet one shift for all transitions is crude, and those within an ion's own shell, which colour many such crystals, are missing. Its magnetic order, with its orbitals, has less symmetry than the given structure, and so adds to any difference between polarisations. Domains, or warmth, would average that part out. Local fields would lower the index and the absorption most for light polarised perpendicular to its layers. In our tests on four layered semiconductors, that index less the one within the layers was 0.2 to 0.6 too high, so a large birefringence may be half the real one, and a small one many times too small or of the wrong sign.", "The order of its spins splits polarisations that the given structure makes alike, so the spread of the onsets is unsure, and the birefringence may owe something to that order.", "The remaining notes are on the crystal's structure and ground state.", "Learned potentials relaxed some other structures of this formula and put them higher, and DFT didn't calculate them, so one may still be lower.", "In its magnetic order, a distortion strains the crystal by up to 1.7% and shifts atoms by up to 0.10 Å, which is averaged out in the structure that is given."]}, "run_times": {"this_property": ["HSE06 single point with band energies (16 atoms, 3×3×3 k-mesh, bands at 10 k-points, spin-polarised): 2.1 min on 16 vCPUs (AMD EPYC).", "r²SCAN+rVV10 single point with independent-particle optics, 2 runs (16 atoms, 128 k-points, spin-polarised): 93 s (1 k-point for the optics, 63 empty bands) and 21 min (103 empty bands, k·p interpolation between the k-points) on 16 vCPUs (AMD EPYC).", "Together these used 6.5 vCPU-hours."]}}